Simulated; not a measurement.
{"material": "amorphous Si₈₇Al₇Ca₆ oxynitride with 76% N", "family": "silicate glasses and oxynitrides", "design": {"base": "Si", "second": "Al", "second_percent": 7, "third": "Ca", "third_percent": 6, "fourth": null, "fourth_percent": 0, "nitrogen": 76}, "nominal_atomic_percent": {"Al": 2.94, "Ca": 2.52, "N": 44.07, "O": 13.92, "Si": 36.55}, "method": "One cell of this glass, which learned potentials quenched from the melt and DFT then relaxed. One cell's values scatter about the glass's. Springs kept the hot anions from pairing. So fast a quench leaves more disorder than a real glass has, and the composition may really crystallise or unmix. VASP then calculated the cells in r²SCAN+rVV10 at one k-point, without spin. A cell counts as relaxed if no force is over 0.15 eV/Å. A learned potential proposes how the ions follow a strain or a field, and directions in which it slides are pinned. That can leave one cell's modulus a fifth too high. The moduli are Voigt's averages, an upper bound. Neighbours are counted within 1.32 times the cation's usual distance to its three nearest anions, and their means are over the cations. The mean bond length averages each kind of bond's median. The formation energy is from the elements' crystals and molecules, whose runs had their own cutoff and k-meshes, with no correction. The electrons' responses are plain r²SCAN's. The spectrum is of independent electrons on a finer mesh, with the empty bands raised by HSE06's shift. Tauc's line is fitted where α is 30,000 to 200,000 per cm, and no gap is given where it ends well below the cells' lowest transitions. The index is at 633 nm, from ε∞ in a finite field, with that spectrum's dispersion.", "check_against_measurements": {"summary": "Against measurements on dense films and bulk glasses of oxides and oxynitrides, this method's mean error, and its root-mean-square error in a change, were: density 1% low and 5% (45 cases); Young's modulus 18% low and 21% (29 cases); index 1% high and 3% (34 cases); dielectric constant κ 3% low and 37% (76 cases); Tauc gap 13% low and 23% (31 cases, and 1 with no value). Over amorphous materials of all sorts, they were 1% high and 2% for 50 bond lengths, and 1% high and 13% for 53 coordination numbers. No formation energy or thermal conductivity was compared.", "properties": {"density": {"bar": "met", "least_change_taken_as_resolved": "12%"}, "Young's modulus": {"bar": "missed, with an error in a change of 21% (23% among films), against a bar of 11% and 64% for predicting no change", "least_change_taken_as_resolved": "26%"}, "refractive index": {"bar": "missed, with an error in a change of 4.1% among films, against a bar of 3.5% and 19% for predicting no change", "least_change_taken_as_resolved": "7%"}, "dielectric constant κ": {"bar": "missed, with an error in a change of 37% (45% among films), against a bar of 15% and 90% for predicting no change", "least_change_taken_as_resolved": "45%"}, "Tauc gap": {"bar": "missed, with an error in a change of 23%, against a bar of 9% and 39% for predicting no change", "least_change_taken_as_resolved": "26%"}, "mean bond length": {"bar": "missed, with an error in a change of 2.7% among films, against a bar of 2% and 22% for predicting no change", "least_change_taken_as_resolved": "4%"}, "mean coordination number": {"bar": "missed, with an error in a change of 13% (15% among films), against a bar of 10% and 69% for predicting no change", "least_change_taken_as_resolved": "17%"}}}, "atoms_in_the_cell": {"Al": 3, "Ca": 3, "N": 45, "O": 14, "Si": 37}, "density_g_per_cm3": 2.954, "youngs_modulus_gpa": 206.043, "mean_coordination": 4.163, "mean_bond_length_angstrom": 1.811, "formation_energy_ev_per_atom": -1.529, "static_dielectric_constant": 8.267, "refractive_index": 1.928, "tauc_gap_ev": 4.936, "bulk_modulus_gpa": 136.155, "shear_modulus_gpa": 82.563, "electronic_dielectric_constant": 3.623, "hse06_gap_between_levels_at_gamma_ev": 4.339, "failures": [], "structure_from_the_learned_potential": {"cubic_cell_side_angstrom": 10.567, "positions_angstrom": {"Al": [[8.329, 7.838, 0.566], [5.097, 0.319, 0.283], [5.368, 8.213, 5.751]], "Ca": [[6.113, 6.131, 8.201], [1.077, 2.438, 1.808], [6.8, 3.5, 5.548]], "N": [[4.546, 6.844, 1.463], [2.04, 0.597, 8.964], [1.116, 3.103, 10.084], [6.059, 3.297, 9.414], [1.761, 6.148, 7.924], [10.454, 4.003, 7.856], [2.493, 3.38, 7.451], [3.428, 0.825, 1.214], [9.367, 5.394, 1.535], [8.025, 5.413, 7.051], [0.035, 9.23, 3.809], [4.761, 0.789, 3.849], [3.134, 6.177, 3.801], [2.874, 8.697, 7.892], [1.916, 0.677, 3.401], [10.058, 7.828, 1.177], [3.818, 9.381, 10.402], [8.911, 0.126, 5.384], [5.548, 0.548, 8.974], [4.941, 2.121, 6.739], [1.053, 4.749, 5.475], [2.971, 0.364, 6.082], [0.537, 1.868, 5.568], [7.764, 9.79, 7.71], [8.75, 3.844, 10.048], [1.796, 6.311, 0.489], [4.73, 4.513, 5.617], [9.391, 7.963, 6.12], [10.182, 3.594, 3.342], [0.703, 9.882, 6.581], [8.218, 6.078, 4.233], [1.551, 7.479, 5.53], [5.538, 9.934, 6.292], [1.123, 10.006, 1.019], [0.428, 6.194, 3.207], [6.564, 4.759, 1.239], [7.352, 6.523, 10.235], [8.129, 1.222, 9.985], [7.17, 7.56, 1.96], [3.064, 9.009, 2.962], [5.414, 7.274, 4.087], [4.152, 6.995, 6.377], [5.648, 2.116, 1.317], [9.018, 9.572, 10.277], [7.69, 8.958, 4.244]], "O": [[0.695, 8.253, 9.404], [6.991, 7.637, 6.286], [7.955, 2.805, 7.737], [3.978, 6.705, 9.503], [9.81, 0.895, 7.948], [9.11, 3.493, 5.67], [8.822, 0.189, 2.263], [10.364, 5.723, 9.711], [6.995, 2.332, 3.798], [3.77, 2.416, 9.415], [2.962, 2.666, 4.844], [6.58, 10.156, 0.975], [4.027, 4.458, 0.436], [5.551, 8.446, 8.55]], "Si": [[8.07, 0.143, 0.772], [1.53, 6.105, 4.453], [3.489, 6.008, 0.398], [6.085, 9.907, 7.94], [1.323, 4.621, 7.176], [9.522, 5.179, 3.22], [8.121, 9.211, 6.022], [0.046, 8.993, 0.162], [0.003, 3.385, 4.935], [6.212, 6.475, 1.109], [3.956, 7.483, 2.955], [7.2, 7.448, 3.6], [4.005, 8.352, 9.143], [2.575, 7.33, 6.91], [10.201, 0.643, 6.363], [4.631, 0.659, 5.731], [4.365, 5.993, 4.997], [8.931, 4.036, 7.19], [5.479, 3.616, 0.521], [2.544, 10.464, 0.048], [7.688, 2.74, 9.36], [2.033, 1.312, 4.999], [1.094, 6.653, 9.431], [3.493, 0.2, 2.799], [3.727, 3.292, 6.183], [5.832, 1.805, 2.937], [1.361, 9.667, 2.809], [10.4, 4.046, 9.558], [5.088, 2.093, 8.521], [0.29, 8.598, 5.501], [8.099, 5.084, 0.446], [8.992, 9.993, 3.758], [8.345, 6.606, 5.932], [2.204, 2.406, 8.959], [0.271, 6.393, 1.516], [2.159, 10.197, 7.481], [8.728, 0.061, 8.837]]}}, "structure_relaxed_by_dft": {"cubic_cell_side_angstrom": 10.56, "positions_angstrom": {"Al": [[8.33, 7.822, 0.568], [5.078, 0.347, 0.28], [5.365, 8.197, 5.757]], "Ca": [[6.114, 6.139, 8.2], [1.075, 2.417, 1.791], [6.804, 3.489, 5.528]], "N": [[4.545, 6.84, 1.462], [2.047, 0.603, 8.949], [1.137, 3.113, 10.08], [6.06, 3.32, 9.402], [1.752, 6.144, 7.921], [10.451, 3.981, 7.854], [2.507, 3.389, 7.439], [3.407, 0.847, 1.208], [9.349, 5.385, 1.542], [8.014, 5.396, 7.055], [0.027, 9.223, 3.815], [4.774, 0.779, 3.831], [3.128, 6.168, 3.788], [2.877, 8.693, 7.882], [1.913, 0.673, 3.406], [10.054, 7.815, 1.177], [3.818, 9.391, 10.399], [8.908, 0.121, 5.39], [5.561, 0.558, 8.968], [4.956, 2.124, 6.723], [1.045, 4.753, 5.473], [2.983, 0.369, 6.077], [0.546, 1.866, 5.579], [7.76, 9.77, 7.713], [8.75, 3.834, 10.044], [1.792, 6.314, 0.494], [4.746, 4.5, 5.575], [9.387, 7.946, 6.117], [10.181, 3.579, 3.335], [0.71, 9.879, 6.572], [8.201, 6.066, 4.233], [1.56, 7.475, 5.525], [5.546, 9.924, 6.285], [1.101, 10.017, 1.018], [0.418, 6.181, 3.21], [6.552, 4.752, 1.248], [7.348, 6.517, 10.235], [8.118, 1.221, 9.991], [7.167, 7.562, 1.963], [3.052, 9.003, 2.947], [5.408, 7.271, 4.079], [4.153, 6.967, 6.374], [5.631, 2.118, 1.292], [8.991, 9.558, 10.286], [7.681, 8.956, 4.25]], "O": [[0.695, 8.253, 9.407], [6.984, 7.618, 6.279], [7.946, 2.787, 7.73], [3.975, 6.706, 9.5], [9.801, 0.881, 7.958], [9.104, 3.492, 5.661], [8.814, 0.201, 2.274], [10.353, 5.719, 9.703], [7.008, 2.354, 3.748], [3.782, 2.423, 9.396], [2.976, 2.663, 4.833], [6.548, 10.188, 1.028], [4.016, 4.458, 0.438], [5.544, 8.442, 8.545]], "Si": [[8.05, 0.147, 0.788], [1.526, 6.104, 4.452], [3.483, 6.01, 0.401], [6.083, 9.902, 7.937], [1.321, 4.617, 7.172], [9.503, 5.168, 3.227], [8.112, 9.199, 6.026], [0.036, 8.988, 0.17], [0.01, 3.376, 4.93], [6.209, 6.472, 1.115], [3.95, 7.482, 2.949], [7.191, 7.445, 3.601], [3.999, 8.354, 9.145], [2.579, 7.322, 6.909], [10.197, 0.642, 6.37], [4.642, 0.66, 5.717], [4.364, 5.984, 4.976], [8.926, 4.021, 7.19], [5.469, 3.623, 0.514], [2.529, 10.464, 0.046], [7.679, 2.739, 9.358], [2.037, 1.312, 4.998], [1.091, 6.651, 9.427], [3.488, 0.205, 2.786], [3.739, 3.294, 6.172], [5.841, 1.791, 2.907], [1.344, 9.664, 2.809], [10.398, 4.044, 9.557], [5.103, 2.102, 8.505], [0.291, 8.589, 5.501], [8.089, 5.072, 0.447], [8.979, 9.99, 3.767], [8.341, 6.59, 5.935], [2.213, 2.409, 8.945], [0.264, 6.379, 1.521], [2.166, 10.193, 7.468], [8.711, 0.055, 8.842]]}}, "run_times": ["melt and quench on the learned potential PET-MAD-S 1.6 (with VASP's single points, to correct its pressure), 6 runs (98 to 102 atoms): 5,792 to 11,791 s each on 4 vCPUs (AMD EPYC).", "r²SCAN+rVV10 relaxation in VASP, 6 runs (98 to 102 atoms): 163 to 736 s each on 16 vCPUs (AMD EPYC, Intel Xeon).", "r²SCAN response to a field in VASP, 4 runs (98 to 102 atoms): 431 to 1,408 s each on 16 vCPUs (AMD EPYC, Intel Xeon).", "r²SCAN+rVV10 force constants in VASP, 4 runs (98 to 102 atoms): 517 to 703 s each on 16 vCPUs (AMD EPYC, Intel Xeon).", "r²SCAN+rVV10 elastic constants in VASP, 6 runs (98 to 102 atoms): 741 to 1,316 s each on 16 vCPUs (AMD EPYC, Intel Xeon).", "HSE06 levels in VASP, 4 runs (98 to 102 atoms): 126 to 173 s each on 16 vCPUs (AMD EPYC).", "r²SCAN optical spectrum in VASP, 4 runs (98 to 102 atoms): 423 to 564 s each on 16 vCPUs (AMD EPYC, Intel Xeon)."]}